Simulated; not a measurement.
{"formula": "AlNbO4", "space_group": "C2/m", "property": "point defect", "of": {"defect": "V on Nb's site"}, "method": {"name": "r²SCAN supercell at one k-point, searched from several starting structures in PBEsol, relaxed in VASP, given its energies by single points in our DFT code, corrected for its size, and set against HSE06's band edges", "program": "VASP 6.6.1 for the supercells' structures, with our DFT code for their energies, our DFT code for the band edges and the permittivity, our DFT code for the search for higher spins, and pydefect 0.10.1 for the correction", "known_error": "Twenty-nine levels of Ti to Cu, nearly all in tetrahedral semiconductors, were 0.2 eV from measured ones on average, but both in gaps of over 3.5 eV were 0.8 too high, and localised holes were up to 0.8 eV too deep; formation energies were 0.5 eV off for Schottky and Frenkel pairs, nearly all in halides, and a like calculation of neutral oxygen vacancies was 0.8 eV off. All those tests but the oxygen vacancies' had VASP's energies for the supercells, and not our DFT code's. For those energies the cells weren't relaxed again in our DFT code, which would usually change the energies only slightly. A capture's relaxation and emission peak are more sensitive to that."}, "notes": ["Charges from +4 to −2 were calculated, in a supercell of 96 atoms whose images lie 9.9 Å apart. There, at one mean-value k-point, away from Γ, VASP relaxed 30 defect structures with PBEsol, and then, with r²SCAN, the best at each charge that the defect held. A relaxation stops, often at its first step in the second functional, once it is predicted to gain under 4 meV more in the first or 8 meV in the second, and that gain is counted. One that runs out of steps may have up to 50 meV left. The size correction (after Kumagai and Oba) uses a static permittivity of 9.6 to 15.5 by axis.", "The remaining notes are on the crystal's structure and ground state.", "In a wide-gap oxide of Ti, V, Nb, Ta, Mo or W, the gap in r²SCAN is typically 0 to 15% below the measured edge of absorption, by our tests."], "caution": "Some of these results are doubtful; see the notes after them.", "values": {"host_band_gap_eV": 5.12, "stable_charges": null, "transition_levels": [{"charges": "+3/+2", "above_valence_band_eV": null, "below_conduction_band_eV": null}, {"charges": "+2/+1", "above_valence_band_eV": null, "below_conduction_band_eV": null}, {"charges": "+1/0", "above_valence_band_eV": 0.85, "below_conduction_band_eV": 4.26, "kind": "hole localised at the defect"}, {"charges": "0/-1", "above_valence_band_eV": 3.61, "below_conduction_band_eV": 1.51}, {"charges": "-1/-2", "above_valence_band_eV": 4.9, "below_conduction_band_eV": 0.22}], "formation_energy_with_fermi_level_at_valence_band_top_eV": {"+3": null, "+2": null, "+1": -0.55, "0": 0.3, "-1": 3.91, "-2": 8.8}, "formation_energy_with_fermi_level_in_mid_gap_eV": 0.3, "growth_for_these_energies": {"favours_the_defect": "most", "chemical_potentials_from_elements_at_0_K_eV": {"V": -6.13, "Nb": -7.52}, "in_equilibrium_with": ["solid AlVO₄ from the Materials Project"]}, "unpaired_electrons": {"+3": null, "+2": 0, "+1": 1, "0": 0, "-1": 1, "-2": 2}, "capture_of_a_carrier": {"charge_before": -1, "captures": "hole", "zero_phonon_line_eV": 3.61, "relaxation_energy_eV": null, "mean_phonon_energy_meV": null, "huang_rhys_factor": null, "classical_barrier_to_nonradiative_capture_eV": null, "emission_peak_if_radiative_eV": null, "emission_width_at_300_K_eV": null}}, "structure": {"cell": {"a": 12.135, "b": 3.766, "c": 6.482, "beta": 107.77}, "sites": [["Al", "4i", 0.2021, 0, 0.3235], ["Nb", "4i", 0.1047, 0, 0.7369], ["O", "4i", 0.0572, 0, 0.3624], ["O", "4i", 0.1409, 0, 0.0265], ["O", "4i", 0.2631, 0, 0.6418], ["O", "4i", 0.3575, 0, 0.2964]], "relaxed_in": "r²SCAN", "starting_structure": "a calculated one from the Materials Project"}, "ground_state": {"method": "r²SCAN", "program": "our DFT code", "energy_above_hull_meV_per_atom": 0, "magnetic_order": "none"}, "notes_on_the_results": {"notes": ["Aligned by the mean electrostatic potential, HSE06's valence-band top lies 0.76 eV below r²SCAN's, and its conduction-band bottom 0.36 eV above r²SCAN's, whose gap is 4.00 eV with the supercell's settings. Unless it is said below, a deep level stays put while those edges move, so its depth changes by that edge's shift.", "The formation energies and levels are from single points in our DFT code with r²SCAN, at the same k-point, on the structures that VASP relaxed: the perfect cell's and the defect's at charges of +4, +3, +2, +1, 0, −1 and −2, and also as the trapped hole distorts it. The elements' energies are our DFT code's too, as the chemical potentials are. The structures, the spins, the orbitals that decide which states count and the relaxation that follows a capture are VASP's. So are r²SCAN's own gap and band edges above, and the energy by which the perfect crystal traps a carrier, which therefore compares only roughly with the energies here.", "At the level (+1/0) the hole is localised on a single O (one with 3 Al and 1 V neighbours). Its energy is taken from the orbital that it empties, in the distorted cell with that orbital filled, since r²SCAN would spread it out, and moves with the valence-band top from r²SCAN to HSE06.", "At a charge of 0, it has 4 O at 1.68 to 1.88 Å, where Nb had 4 O at 1.79 to 1.97 Å. At a charge of −1, with one unpaired electron and 83% of the atoms' spin on one V, it has 4 O at 1.69 to 1.94 Å, where Nb had 4 O at 1.79 to 1.97 Å. At a charge of −2, with two unpaired electrons and 75% of the atoms' spin on one V, it has 5 O at 1.76 to 2.12 Å, where Nb had 5 O at 1.79 to 2.19 Å. At a charge of +3, with one unpaired electron and 85% of the atoms' spin on two O, it has 6 O at 1.76 to 2.12 Å, where Nb had 4 O at 1.79 to 1.97 Å, and lies 0.6 Å off the site, and one O atom has moved 1.4 Å off its site. At a charge of +1 the defect has the localised hole. 72% of its orbital is on one O. The O's 3 bonds to Al, of 1.89 to 1.97 Å, lengthen by 0.02 Å, and its bond to V, of 2.16 Å, lengthens by 0.57 Å. The O moves 0.38 Å relative to those neighbours.", "Where a closed shell's last filled and first empty orbitals lay close in energy and were at least partly localised, our DFT code relaxed it in r²SCAN both without spin and as a triplet. For the charge of −2, where they lay 0.03 eV apart, the triplet was then relaxed in VASP too, and there it lies 0.63 eV lower than the closed shell, and so takes its place. No state with opposed spins and no net moment was sought.", "At a charge of −1 the defect can capture a hole from the valence-band top, which frees 3.61 eV. The energy that the atoms then give to phonons is too sensitive to the small forces that were left on the initial structure, so it isn't given, and nor is what follows from it. Any error in HSE06's gap passes into these energies. Transitions within V's own d or f shells weren't calculated. The hole is taken from its band's edge, though by this method it first traps itself in this crystal, by 0.56 eV, which would lower the zero-phonon line by as much.", "Where V has a partly filled d or f shell, its levels are less sure, since r²SCAN misplaces such a shell. That near the conduction-band bottom, and at so high a charge, (−1/−2) may not lie in the gap at all, given the error of the correction for the cell's size.", "The closed shell at a charge of +2 came out unstable beside a stable open one, from whose structure it wasn't started. So a lower form or spin of it may have been missed, and its energy and levels aren't settled. By this method a hole also traps itself in the perfect crystal, by 0.56 eV, so no more than the rest of its depth binds it to the defect.", "These numbers aren't settled, and are only for information. With the Fermi level at the valence-band top, the formation energy came out at −0.83 eV at a charge of +2.", "O₂ is taken as no richer than at 1000 K and 1 bar, and all else is at 0 K. With the Fermi level near enough to the valence-band top, or less than 1.21 eV below the conduction-band bottom, its energy is below zero, so it would form until it had pushed the Fermi level back.", "The level (−1/−2) lies inside r²SCAN's own conduction band, and would leave the gap if it moved with that edge to HSE06's. By this method, the last electron at a charge of −2 is bound hardly more deeply, if at all, than one that traps itself in the perfect crystal, which gains 0.38 eV with its self-interaction avoided. So it may belong or pass to the host, and that charge may not be stable. Its structure at a charge of +2 isn't described here, and may differ by bonds that are broken or made. An electron that might trap itself beside it wasn't sought. Only the nearest neighbours are listed, so longer bonds may be left out. In such a compound of Nb, HSE06's gap may be too wide as well as too narrow, and the levels' depths err with it. The edges' error also passes into the formation energies of charged states, and of those with a shallow or localised carrier.", "With two or more holes, this defect may have a lower structure than the search found, since the atoms around it can then bond or move in more ways than were tried. So the values that this is likeliest to change aren't given, and the others are for the structures that were found."]}, "run_times": {"this_property": ["Our DFT code, r²SCAN single point, 10 runs: from 6 s (12 atoms, 72 k-points) to 1.8 min (96 atoms, 1 k-point, spin-polarised, charged cell) on 4 vCPUs, summing to 6.3 min.", "Our DFT code, HSE06 single point with band energies (12 atoms, 36 k-points, bands at 6 k-points): 28 s on 16 vCPUs (AMD EPYC).", "Our DFT code, r²SCAN single point with band energies, 2 runs (12 atoms, 128 k-points): 8 s (bands at 4 k-points) and 10 s (bands at 18 k-points) on 4 vCPUs.", "Our DFT code, r²SCAN DFPT Γ-point phonons, permittivity and Born charges with their ground state (12 atoms, 72 k-points, further k-points of its own for the field's response): 14 s on 16 vCPUs (AMD EPYC).", "pydefect, finite-size charge corrections, 45 runs: 2 to 5 s each on 4 vCPUs, summing to 1.9 min.", "Our DFT code, r²SCAN relaxation of a supercell's atoms, to compare its spins, 2 runs (96 atoms, 1 k-point): 2.4 min (4 steps) and 8.1 min (spin-polarised, 6 steps) on 4 vCPUs (Intel Xeon).", "Its runs, timed or not, include those on the perfect crystal, and any on an element, but not those behind its hull of competing phases."]}}